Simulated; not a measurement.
{"series": "Core levels of the products of the adsorption of oxidants on bare Rh(111)", "what_changes": "the oxidant", "about": "These values are gathered from the members' own records, and the series may have further members that aren't given here. A pair of members is compared in the methods that have both. The methods disagree on it if two put it in opposite orders, each by more than any stated margin, and it's otherwise too close to tell if one is within that margin. Signs are counted likewise. A percentage is null where the mean size is within the margin. Agreement between methods doesn't show that they're right.", "quantities": [{"quantity": "O 1s binding energy from the Fermi level, in eV", "methods_and_checks": ["Plane-wave PAW DFT in VASP 6.6.1, as the difference of total energies with and without a core hole, corrected on a surface for the hole's periodic images. Each functional takes the same structure, which r²SCAN+rVV10 in our DFT code relaxed, mostly from a learned potential's proposal. Each element's binding energies are tied to one measured line, so the functionals' agreement on their size shows little, and it's their changes between members that test them. The runs have a frozen core, and on our test molecules r²SCAN's 2p shifts of Al, Si, P and S were on average 6 to 7% larger than all-electron PySCF's, by up to 0.6 eV, and some metals' were off by as large a share or more. A small shift whose initial- and final-state parts nearly cancel can be off by a larger one. A member with unlike atoms of an element gives the sort that its note names. Unless the quantity names an element, that atom can be of another element from one member to the next, as the one that binds comes first. Outside metals each face has its own zero, its vacuum level, so a change of binding energy between faces includes that of their potentials, and spectra wouldn't show it as it stands. Members can differ in their site and coverage, and their own records have the known errors."], "members": [{"member": "H2O2", "note": "1s of O, bonded to 3 Rh of the surface", "r²SCAN": 530.02, "RPBE": 530.16, "PBEsol": 530.37}, {"member": "O3", "note": "1s of O, bonded to 3 Rh of the surface", "r²SCAN": 529.8, "RPBE": 529.95, "PBEsol": 530.18}, {"member": "N2O", "note": "1s of O, bonded to 3 Rh of the surface", "r²SCAN": 529.78, "RPBE": 529.92, "PBEsol": 530.15}], "agreement": {"margin": 0.1, "all methods": {"on_each_member's_sign": {"agree": 3, "disagree": 0}, "on_each_pair's_order": {"agree": 2, "disagree": 0, "too_close_to_tell": 1}}, "RPBE against r²SCAN": {"on_each_member's_sign": {"agree": 3, "disagree": 0}, "on_each_pair's_order": {"agree": 2, "disagree": 0, "too_close_to_tell": 1}, "mean_difference": 0.143, "mean_absolute_difference_as_percent_of_the_mean_size": 0.0, "mean_absolute_difference_in_changes_between_members_as_percent_of_their_mean_size": 4.2}, "PBEsol against r²SCAN": {"on_each_member's_sign": {"agree": 3, "disagree": 0}, "on_each_pair's_order": {"agree": 2, "disagree": 0, "too_close_to_tell": 1}, "mean_difference": 0.367, "mean_absolute_difference_as_percent_of_the_mean_size": 0.1, "mean_absolute_difference_in_changes_between_members_as_percent_of_their_mean_size": 12.5}}}, {"quantity": "shift of the named atom's line from the free molecule's, in eV", "methods_and_checks": ["Plane-wave PAW DFT in VASP 6.6.1, as the difference of total energies with and without a core hole, corrected on a surface for the hole's periodic images. Each functional takes the same structure, which r²SCAN+rVV10 in our DFT code relaxed, mostly from a learned potential's proposal. Each element's binding energies are tied to one measured line, so the functionals' agreement on their size shows little, and it's their changes between members that test them. The runs have a frozen core, and on our test molecules r²SCAN's 2p shifts of Al, Si, P and S were on average 6 to 7% larger than all-electron PySCF's, by up to 0.6 eV, and some metals' were off by as large a share or more. A small shift whose initial- and final-state parts nearly cancel can be off by a larger one. A member with unlike atoms of an element gives the sort that its note names. Unless the quantity names an element, that atom can be of another element from one member to the next, as the one that binds comes first. Outside metals each face has its own zero, its vacuum level, so a change of binding energy between faces includes that of their potentials, and spectra wouldn't show it as it stands. Members can differ in their site and coverage, and their own records have the known errors."], "members": [{"member": "H2O2", "note": "1s of O, bonded to 3 Rh of the surface; counted from free H2O2's O bonded to H and O", "r²SCAN": -5.72, "RPBE": -5.72, "PBEsol": -5.31}, {"member": "O3", "note": "1s of O, bonded to 3 Rh of the surface; counted from free O3's O bonded to O", "r²SCAN": -6.81, "RPBE": -6.66, "PBEsol": -6.31}, {"member": "N2O", "note": "1s of O, bonded to 3 Rh of the surface; counted from free N2O's O bonded to N", "r²SCAN": -6.89, "RPBE": -6.75, "PBEsol": -6.38}], "agreement": {"margin": 0.1, "all methods": {"on_each_member's_sign": {"agree": 3, "disagree": 0}, "on_each_pair's_order": {"agree": 2, "disagree": 0, "too_close_to_tell": 1}}, "RPBE against r²SCAN": {"on_each_member's_sign": {"agree": 3, "disagree": 0}, "on_each_pair's_order": {"agree": 2, "disagree": 0, "too_close_to_tell": 1}, "mean_difference": 0.0967, "mean_absolute_difference_as_percent_of_the_mean_size": 1.5, "mean_absolute_difference_in_changes_between_members_as_percent_of_their_mean_size": 12.8}, "PBEsol against r²SCAN": {"on_each_member's_sign": {"agree": 3, "disagree": 0}, "on_each_pair's_order": {"agree": 2, "disagree": 0, "too_close_to_tell": 1}, "mean_difference": 0.473, "mean_absolute_difference_as_percent_of_the_mean_size": 7.3, "mean_absolute_difference_in_changes_between_members_as_percent_of_their_mean_size": 8.5}}}, {"quantity": "shift from the substrate's own line, of a surface atom that the species has changed, in eV", "methods_and_checks": ["Plane-wave PAW DFT in VASP 6.6.1, as the difference of total energies with and without a core hole, corrected on a surface for the hole's periodic images. Each functional takes the same structure, which r²SCAN+rVV10 in our DFT code relaxed, mostly from a learned potential's proposal. Each element's binding energies are tied to one measured line, so the functionals' agreement on their size shows little, and it's their changes between members that test them. The runs have a frozen core, and on our test molecules r²SCAN's 2p shifts of Al, Si, P and S were on average 6 to 7% larger than all-electron PySCF's, by up to 0.6 eV, and some metals' were off by as large a share or more. A small shift whose initial- and final-state parts nearly cancel can be off by a larger one. A member with unlike atoms of an element gives the sort that its note names. Unless the quantity names an element, that atom can be of another element from one member to the next, as the one that binds comes first. Outside metals each face has its own zero, its vacuum level, so a change of binding energy between faces includes that of their potentials, and spectra wouldn't show it as it stands. Members can differ in their site and coverage, and their own records have the known errors."], "members": [{"member": "H2O2", "note": "3d5/2 of surface Rh bonded to 9 Rh, and to O of the species", "r²SCAN": -0.09, "RPBE": -0.11, "PBEsol": -0.12}, {"member": "O3", "note": "3d5/2 of surface Rh bonded to 9 Rh, and to O of the species", "r²SCAN": -0.14, "RPBE": -0.17, "PBEsol": -0.17}, {"member": "N2O", "note": "3d5/2 of surface Rh bonded to 9 Rh, and to N of the species", "r²SCAN": 0.12, "RPBE": 0.09, "PBEsol": 0.08}], "agreement": {"margin": 0.1, "all methods": {"on_each_member's_sign": {"agree": 1, "disagree": 0, "too_close_to_tell": 2}, "on_each_pair's_order": {"agree": 2, "disagree": 0, "too_close_to_tell": 1}}, "RPBE against r²SCAN": {"on_each_member's_sign": {"agree": 1, "disagree": 0, "too_close_to_tell": 2}, "on_each_pair's_order": {"agree": 2, "disagree": 0, "too_close_to_tell": 1}, "mean_difference": -0.0267, "mean_absolute_difference_as_percent_of_the_mean_size": 22.9, "mean_absolute_difference_in_changes_between_members_as_percent_of_their_mean_size": 3.8}, "PBEsol against r²SCAN": {"on_each_member's_sign": {"agree": 1, "disagree": 0, "too_close_to_tell": 2}, "on_each_pair's_order": {"agree": 2, "disagree": 0, "too_close_to_tell": 1}, "mean_difference": -0.0333, "mean_absolute_difference_as_percent_of_the_mean_size": 28.6, "mean_absolute_difference_in_changes_between_members_as_percent_of_their_mean_size": 3.8}}}]}